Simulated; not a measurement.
{"formula": "Co2CuAl3", "space_group": "P4/mmm", "property": "magnetic moments under pressure", "method": {"name": "r²SCAN, from cells of slightly less and more volume with the shape and atoms relaxed, at 0 K", "program": "dft", "known_error": "In our tests of r²SCAN on three strongly magnetic metals, the net moment's fall with pressure was within 12% of the measured one in two of them, but three times too small in YFe₂, and in 29 crystals whose d ln m/d ln V was 1 or more, another meta-GGA found no magnetic order in half, and typically differed by a factor of two in the rest."}, "notes": ["The remaining notes are on the crystal's structure and ground state.", "r²SCAN puts the magnetic metals Cr, Fe and Co too low in energy beside many of their compounds, so one that has been made can seem unstable, most of all where that element is among its competing phases.", "r²SCAN can give a metal moments that are too large, or that the real one lacks, and can choose the wrong order."], "caution": "The crystal's structure or ground state is in some doubt; see the notes after the results.", "structure": {"cell": {"a": 2.848, "c": 8.803}, "sites": [["Co", "2g", 0, 0, 0.337], ["Cu", "1a", 0, 0, 0], ["Al", "1d", 0.5, 0.5, 0.5], ["Al", "2h", 0.5, 0.5, 0.1797]], "relaxed_in": "r²SCAN", "starting_structure": "a calculated one from the Alexandria database"}, "values": {"log_moment_slope_with_log_volume": 3.19, "hydrostatic_bulk_modulus_GPa": 159}, "ground_state": {"method": "r²SCAN", "program": "dft", "energy_above_hull_meV_per_atom": 7, "magnetic_order": "antiferromagnetic"}, "notes_on_the_results": {"notes": ["With 2% less and more volume (steps of 0.02 in ln V), and the shape and atoms relaxed, in the same magnetic order, the pressure changes by +3.33 and −3.04 GPa, which is a bulk modulus of 159 GPa. Each 1% of volume changes a by 0.32% and c by 0.36%.", "The integral of the spin density's size, which is 0.29 μB per atom, changes by −6.43% when squeezed and by +6.34% when stretched, so d ln m/d ln V is 3.19.", "The remaining notes are on the crystal's structure and ground state.", "In its magnetic order, a distortion strains the crystal by up to 0.9%, which is averaged out in the structure that is given."]}, "run_times": {"this_property": ["r²SCAN relaxation in a fixed cell, 6 runs (12 atoms, 576 k-points, spin-polarised): from 22 s (1 step) to 41 s (4 steps) on 16 vCPUs (AMD EPYC), summing to 3.4 min."]}}